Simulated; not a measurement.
{"formula": "AgNbO(SeO3)2", "space_group": "Cmcm", "property": "surface energy and band edges", "of": {"face": "(3 1 0)", "termination": "OSe (out of O2Se), with 2 O at 1.08 Å, half a plane of Ag at 1.30 Å, Se at 1.71 Å, 2 O at 2.19 Å, O (out of O2Se) at 2.65 Å and Nb2O2 at 2.92 Å beneath it as cut"}, "method": {"name": "r²SCAN+rVV10 on a slab, with HSE06 for the band edges that are marked so", "program": "dft", "known_error": "In our tests on ten faces, ionisation energies were on average 0.4 eV off in HSE06 and 0.8 in r²SCAN, and up to 1.1 and 1.7 too low (MgO), and seven faces' affinities 0.3 and 0.4 eV off on average, and up to 0.9 and 1.2; the surface energy is untested."}, "notes": ["Layers, chains or molecules can stay where the learned potential left them, with forces under the limit, so the outer atoms' moves are unsure.", "The cut isn't flat, but goes round some atoms.", "The cut breaks 4.3 Ag–O (2.42 Å) bonds per nm², besides 4.3 Ag–O (2.95 Å) contacts, for the two new faces together.", "The slab is bare and stoichiometric. A learned potential (PET-OMat) chose its cut and starting positions, from which r²SCAN+rVV10 relaxed it, with its middle held. A reconstruction may have been missed.", "The remaining notes are on the crystal's structure and ground state.", "r²SCAN+rVV10 puts Cu's and Ag's filled d levels too high, so such a compound's gap is typically 0.8 to 1.5 eV too narrow, and can close."], "caution": "Some of these results are doubtful; see the notes after them.", "structure": {"cell": {"a": 10.691, "b": 7.748, "c": 7.288}, "sites": [["Ag", "4a", 0, 0, 0], ["Nb", "4b", 0, 0.5, 0], ["Se", "8g", 0.2127, 0.2351, 0.25], ["O", "4c", 0, 0.5829, 0.25], ["O", "8g", 0.1462, 0.0406, 0.25], ["O", "16h", 0.1318, 0.3287, 0.0665]], "relaxed_in": "r²SCAN+rVV10", "starting_structure": "a measured one from the Crystallography Open Database", "slab": {"atoms": 132, "thickness_A": 19.4, "surface_cell": {"a": 7.29, "b": 12.79, "gamma": 90.0}}}, "values": {"surface_energy_J_per_m2": 0.41, "ionisation_energy_eV": 5.45, "electron_affinity_eV": 3.67, "ionisation_energy_hse06_eV": 6.25, "electron_affinity_hse06_eV": 3.37, "gap_at_face_eV": 1.78, "tensile_surface_stress_averaged_over_directions_N_per_m": -0.3, "outer_atoms_move_out_from_slab_middle_A": {"Se": 0.06, "O": 0.67}}, "ground_state": {"method": "r²SCAN+rVV10", "program": "dft", "energy_above_hull_meV_per_atom": 0, "magnetic_order": "none"}, "notes_on_the_results": {"notes": ["Relaxing moves Ag atoms by up to 1.8 Å, so the values are of a face that has rearranged, and may no longer end as it was cut."]}, "run_times": {"this_property": ["The learned potential PET-OMat, first guess at the structure, which DFT may not use (22 atoms): 17 s on 4 vCPUs (Intel Xeon).", "The learned potential PET-OMat, screening and relaxations of candidate slabs, 3 runs (at most 128 atoms): from 3.9 min (1 face) to 10 min (12 faces) on 16 vCPUs (AMD EPYC), summing to 20 min.", "r²SCAN+rVV10 relaxation in a fixed cell, 6 runs (cell with vacuum): from 32 s (44 atoms, 9 k-points, 7 steps) to 3.8 min (132 atoms, 6 k-points, 9 steps) on 16 vCPUs (Intel Xeon), summing to 8.9 min.", "r²SCAN+rVV10 single point, 7 runs (cell with vacuum): from 14 s (44 atoms, 9 k-points) to 49 s (88 atoms, 2 k-points) on 16 vCPUs, summing to 3.6 min.", "r²SCAN+rVV10 single point, 5 runs: from 8 s (22 atoms, 48 k-points) to 52 s (44 atoms, 4 k-points, cell with vacuum) on 4 vCPUs, summing to 1.9 min.", "r²SCAN+rVV10 single point with band energies, 3 runs (cell with vacuum): from 37 s (66 atoms, 9 k-points, bands at 16 k-points) to 5.8 min (132 atoms, 6 k-points, bands at 14 k-points) on 16 vCPUs (Intel Xeon), summing to 8.3 min.", "r²SCAN+rVV10 single point with band energies, 2 runs (22 atoms, bands at 1 k-point): 7 s (36 k-points) and 8 s (48 k-points) on 4 vCPUs (AMD EPYC).", "HSE06 single point (22 atoms, 48 k-points): 27 s on 16 vCPUs (AMD EPYC).", "HSE06 single point, 3 runs (cell with vacuum): from 47 s (44 atoms, 4 k-points) to 1.7 min (88 atoms, 2 k-points) on 16 vCPUs (Intel Xeon), summing to 3.8 min.", "Together these used 12 vCPU-hours.", "These runs were for 3 cuts of its faces together."]}}